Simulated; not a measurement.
{"formula": "InBF4", "space_group": "Pnma", "property": "Seebeck coefficient against doping and temperature", "of": {"carriers": "electrons"}, "method": {"name": "Boltzmann equation at a constant relaxation time, on HSE06's bands with spin–orbit coupling, as our own script fitted them to its levels and r²SCAN's", "program": "The DFT code and BoltzTraP2 26.3.1", "known_error": "In our only tests with gaps over 1 eV in r²SCAN, on three oxides and TiCoSb, whose gaps reach 2.2 eV, it fell short of all 14 measured coefficients, typically by a third. Our checks add no k-points between the lines that a note describes, so a value can occasionally be off by several times what they show, above all where many bands cross near an edge, as in a supercell."}, "notes": ["Each mass is that of one parabolic band with as many electrons and the same conductivity or Seebeck coefficient.", "The values without an axis are for grains of all orientations side by side.", "While one sign of carrier conducts, the coefficient depends on how the relaxation time changes with energy, and not on its length. The second set of values has scattering in proportion to the density of states, which in doped crystals missed measurements by more, nearly always falling short, and sometimes had the wrong sign.", "The highest power factor is sought among the dopings of 10¹⁷ to 10²¹ per cm³ that give the coefficient the carriers' own sign, and leave the Fermi level within 0.5 eV of the gap.", "Doping only moves the Fermi level in the static crystal's bands, which is crude at 10²¹ per cm³. Phonon drag and polarons are left out, and whether the crystal can be so doped or so heated isn't calculated.", "The remaining notes are on the crystal's structure and ground state.", "The gap of a halide in r²SCAN is typically 25 to 35% too narrow, by our tests."], "structure": {"cell": {"a": 9.054, "b": 5.606, "c": 7.282}, "sites": [["In", "4c", 0.184, 0.25, 0.1697], ["B", "4c", 0.0694, 0.25, 0.6844], ["F", "4c", 0.1858, 0.25, 0.557], ["F", "4c", 0.4333, 0.25, 0.9038], ["F", "8d", 0.0821, 0.0458, 0.7967]], "relaxed_in": "r²SCAN", "starting_structure": "a measured one from the Crystallography Open Database"}, "values": {"net_doping_per_cm3": [1e+18, 1e+19, 1e+20, 1e+21], "seebeck_coefficient_microvolt_per_K": {"300 K": [-522, -326, -145, -47], "600 K": [-616, -419, -228, -87], "900 K": [-675, -477, -283, -117]}, "seebeck_coefficient_with_scattering_by_density_of_states_microvolt_per_K": {"300 K": [-476, -281, -108, -4], "600 K": [-562, -364, -174, -27], "900 K": [-610, -412, -218, -51]}, "seebeck_coefficient_by_axis_microvolt_per_K": {"a": {"300 K": [-522, -326, -146, -52], "600 K": [-618, -421, -231, -92], "900 K": [-680, -482, -288, -124]}, "b": {"300 K": [-522, -325, -145, -46], "600 K": [-615, -417, -226, -83], "900 K": [-671, -473, -278, -109]}, "c": {"300 K": [-522, -326, -146, -46], "600 K": [-616, -419, -228, -87], "900 K": [-675, -477, -283, -120]}}, "conductivity_over_relaxation_time_1e18_per_ohm_m_s": {"300 K": [0.036, 0.36, 3.6, 32], "600 K": [0.035, 0.35, 3.4, 30], "900 K": [0.032, 0.32, 3.2, 28]}, "conductivity_over_relaxation_time_by_axis_1e18_per_ohm_m_s": {"a": {"300 K": [0.027, 0.27, 2.7, 25], "600 K": [0.026, 0.26, 2.6, 24], "900 K": [0.025, 0.25, 2.5, 22]}, "b": {"300 K": [0.043, 0.43, 4.2, 37], "600 K": [0.041, 0.41, 4.0, 35], "900 K": [0.038, 0.37, 3.7, 31]}, "c": {"300 K": [0.039, 0.39, 3.8, 34], "600 K": [0.037, 0.37, 3.7, 32], "900 K": [0.035, 0.35, 3.4, 30]}}, "fermi_level_above_the_conduction_band_bottom_eV": {"300 K": [-0.09, -0.03, 0.05, 0.26], "600 K": [-0.24, -0.12, 0.01, 0.24], "900 K": [-0.41, -0.23, -0.04, 0.22]}, "conductivity_mass_in_electron_masses": {"300 K": [0.78, 0.78, 0.79, 0.89], "600 K": [0.81, 0.81, 0.82, 0.93], "900 K": [0.87, 0.87, 0.88, 1.0]}, "seebeck_mass_in_electron_masses": {"300 K": [1.2, 1.2, 1.3, 1.6], "600 K": [1.3, 1.3, 1.3, 1.5], "900 K": [1.4, 1.4, 1.4, 1.5]}, "highest_power_factor_over_relaxation_time_1e10_W_per_m_K2_s": {"300 K": 7.6, "600 K": 23, "900 K": 39}, "doping_at_that_power_factor_per_cm3": {"300 K": 1e+20, "600 K": 7e+20, "900 K": 7e+20}, "seebeck_coefficient_at_that_power_factor_microvolt_per_K": {"300 K": -130, "600 K": -102, "900 K": -143}, "gap_of_these_bands_eV": 5.33}, "ground_state": {"method": "r²SCAN", "program": "dft", "energy_above_hull_meV_per_atom": 0, "magnetic_order": "none"}, "notes_on_the_results": {"notes": ["The bands are r²SCAN's, corrected by a fit to HSE06's own levels at 36 k-points. Near the edges the fit misses a point that is left out of it by about 1 meV, on average.", "The bands have a gap of 5.33 eV, against a gap of 4.64 eV in r²SCAN with spin–orbit coupling.", "Within 0.3 eV of their bottom, the conduction bands have minima at the zone-boundary point k = (0, 0.5, 0.5) (one valley, shared by 2 bands) and at a point near k = (0, 0, 0.27) (2 valleys, 0.25 eV higher). Here k is in the reciprocal axes of the conventional cell. Valleys with a barrier of under 15 meV between them count as one. Where two bands cross, the interpolation can make the crossing look like a valley.", "The sums count the calculated bands' states within 1.2 eV of the band edges, with BoltzTraP2's limit on the Fermi function's argument (fd._FD_XMAX) set to 60. For the second set, our script finds the mean squared velocity at each energy in bins of 0.005 meV, on up to eight randomly shifted k-meshes.", "BoltzTraP2 interpolated the bands from 900 k-points that symmetry leaves distinct, and misses further points near the edges by about 1 meV. The crystal's lattice planes lie up to 9.1 Å apart, so each k-point near a band edge was put on a line of 16 across the zone, at right angles to those planes. As a check, the sums were repeated with lines of half as many, and with a Fourier series that is smoother from one line to the next, each time with other random shifts. That changes the given tables of Seebeck coefficients and conductivities by 1% or less, with a coefficient's size taken as at least 86 μV/K and at most 500."]}, "run_times": {"this_property": ["r²SCAN+SOC single point with band energies, 13 runs (24 atoms, 24 k-points): from 17 s (bands at 6 k-points) to 3.3 min (bands at 85 k-points) on 16 vCPUs, summing to 22 min.", "Gaussian-process model of a hybrid's correction to the bands, 3 runs: 2 to 3 s each on 4 vCPUs (AMD EPYC), summing to 7 s.", "HSE06+SOC single point with band energies, 3 runs (24 atoms, 12 k-points, light settings): from 96 s (bands at 9 k-points) to 2.4 min (bands at 12 k-points) on 32 vCPUs (AMD EPYC), summing to 5.7 min.", "BoltzTraP2, band interpolation and Boltzmann transport, 3 runs (24 atoms, 9 bands): from 19 s to 19 s (both of those: 900 irreducible k-points) on 4 vCPUs (Intel Xeon), summing to 57 s.", "BoltzTraP2, band interpolation and search for valleys (24 atoms, 9 bands, 222 irreducible k-points): 4 s on 4 vCPUs (Intel Xeon).", "Together these used 9.0 vCPU-hours."]}}